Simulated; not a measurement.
{"formula": "KPbCrF6", "space_group": "P-31c", "property": "effective masses", "method": {"name": "r²SCAN+U without spin–orbit coupling or phonons, as the bare bands' conductivity masses, averaged over each edge's carriers at 300 K", "program": "The DFT code and BoltzTraP2 26.3.1"}, "notes": ["A carrier's mass is the harmonic mean over directions.", "The distance to the next band is the least at one k-point, among the states within 0.1 eV of the edge.", "A density-of-states mass is that of one band with both spins which would hold as many carriers.", "Spin–orbit coupling on its heavy atoms can change the masses markedly.", "The moments are held in their order, which a real crystal may have lost at 300 K. Another order, even of nearly the same energy, can halve or double a heavy mass.", "These masses can depend strongly on the U, and with the same U two codes differed by a quarter in one of our tests. Real carriers in such a crystal may hop as small polarons, which are left out.", "Coordinates of k are in the reciprocal axes of the conventional cell.", "The remaining notes are on the crystal's structure and ground state.", "In our tests on five chlorides and bromides, the gap in r²SCAN with a U was up to 1.5 eV too narrow. We have tested no fluoride, whose gap may be several eV too narrow.", "With spin–orbit coupling a gap in r²SCAN+U is usually too narrow, so it needn't be nearer the real one than the gap without.", "r²SCAN+U can choose the wrong magnetic order, or give one to a crystal that really has none."], "caution": "Some of these results are doubtful; see the notes after them.", "structure": {"cell": {"a": 6.012, "c": 9.196}, "sites": [["K", "2c", "1/3", "2/3", 0.25], ["Pb", "2b", 0, 0, 0], ["Cr", "2d", "2/3", "1/3", 0.25], ["F", "12i", 0.0804, 0.3942, 0.6311]], "relaxed_in": "r²SCAN+U (U = 1 eV on Cr)", "starting_structure": "a calculated one from the Alexandria database"}, "values": {"electron_mass_mₑ": 1.5, "electron_masses_by_direction_mₑ": {"in the ab plane": 1.7, "along c": 1.2}, "electron_density_of_states_mass_mₑ": 2.3, "effective_density_of_conduction_states_at_300_K_per_cm3": 8.8e+19, "conduction_bottom_at": "M", "distance_to_the_next_conduction_band_of_its_spin_eV": 0.15, "distance_to_the_conduction_bottom_of_the_other_spin_eV": 0.13, "hole_mass_mₑ": 5.3, "hole_masses_by_direction_mₑ": {"in the ab plane": 5.5, "along c": 4.9}, "hole_density_of_states_mass_mₑ": 4.1, "effective_density_of_valence_states_at_300_K_per_cm3": 2.1e+20, "valence_top_at": "near k = (0.66, −0.33, 0.32)", "distance_to_the_next_valence_band_of_its_spin_eV": 0.01, "distance_to_the_valence_top_of_the_other_spin_eV": 1.17}, "ground_state": {"method": "r²SCAN+U", "program": "dft", "energy_above_hull_meV_per_atom": 57, "magnetic_order": "ferromagnetic", "kind_of_order_is_decided_in_this_method": false}, "notes_on_the_results": {"notes": ["HSE06 puts the conduction bottom at Γ, so the electrons' masses may differ from these.", "The remaining notes are on the crystal's structure and ground state.", "The magnetic order is undecided, since the lowest states are too close to rank with confidence.", "The gap depends on the order: in r²SCAN+U and on the same k-points, another state, with opposed spins and no net moment, has a gap that is 0.31 eV wider."], "on_the_method": {"known_error": "We have no test on magnets or on bands as narrow as its holes', whose masses depend strongly on the functional and the U, and whose real carriers often hop as small polarons."}}, "run_times": {"this_property": ["r²SCAN+U single point with band energies, 6 runs (18 atoms, 144 k-points, spin-polarised): from 19 s (bands at 1 k-point) to 68 s (bands at 320 k-points) on 16 vCPUs (Intel Xeon), summing to 3.9 min.", "BoltzTraP2, band interpolation and Boltzmann transport (18 atoms, 11 bands, 394 irreducible k-points): 7 s on 4 vCPUs (AMD EPYC).", "Together these used 63 vCPU-minutes."]}}